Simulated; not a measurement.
{"formula": "V2Ni8Ge", "space_group": "C2/m", "property": "electric field gradients and quadrupole couplings", "method": {"name": "r²SCAN", "program": "our DFT code", "known_error": "In our tests on 74 crystals, 83 quadrupole couplings of various elements lay typically 10% from the measured ones, and within 25% four times in five, though small ones can be far off."}, "notes": ["The gradients are for atoms at rest. Vzz is the tensor's principal value of largest size. A coupling is the size of eQVzz/h, for the isotope's tabulated quadrupole moment Q (Stone, IAEA, INDC(NDS)-0833, 2021). A site's number counts its element's sites in the structure's order.", "The gradient at Ni1, Ni2, Ni3 and Ni4 is less sure than the known error says. In our repeats of gradients over 0.3 × 10²¹ V/m² that passed our other checks, our DFT code's and VASP's sizes differed by over a quarter at 17 of 48 sites of Ni and 12 of 44 of Ir, against 4% of all others."], "caution": "Some of these results are doubtful; see the notes after them.", "values": {"sites": {"V": {"Vzz_1e21_V_per_m2": 1.1, "asymmetry": 0.2, "Vzz_axis": "at 31° to its shortest bond (to Ni)", "isotope": "51V", "quadrupole_coupling_size_MHz": 1.39, "highest_NQR_line_MHz": 0.296}, "Ni1": {"Vzz_1e21_V_per_m2": 0.98, "asymmetry": 0.86, "isotope": "61Ni", "quadrupole_coupling_size_MHz": 3.83, "highest_NQR_line_MHz": 2.14}, "Ni2": {"Vzz_1e21_V_per_m2": 0.89, "asymmetry": 0.09, "isotope": "61Ni", "quadrupole_coupling_size_MHz": 3.47, "highest_NQR_line_MHz": 1.74}, "Ni3": {"Vzz_1e21_V_per_m2": -3.81, "asymmetry": 0.38, "isotope": "61Ni", "quadrupole_coupling_size_MHz": 14.9, "highest_NQR_line_MHz": 7.64}, "Ni4": {"Vzz_1e21_V_per_m2": -3.56, "asymmetry": 0.8, "isotope": "61Ni", "quadrupole_coupling_size_MHz": 13.9, "highest_NQR_line_MHz": 7.69}, "Ge": {"Vzz_1e21_V_per_m2": 2.34, "asymmetry": 0.9, "isotope": "73Ge", "quadrupole_coupling_size_MHz": 11.1, "highest_NQR_line_MHz": 1.72}}}, "structure": {"cell": {"a": 12.686, "b": 3.547, "c": 5.651, "beta": 106.32}, "sites": [["V", "4i", 0.2798, 0, 0.3459], ["Ni", "4i", 0.0935, 0, 0.455], ["Ni", "4i", 0.1808, 0, 0.9104], ["Ni", "4i", 0.3559, 0, 0.8077], ["Ni", "4i", 0.4571, 0, 0.2721], ["Ge", "2a", 0, 0, 0]], "relaxed_in": "r²SCAN", "starting_structure": "a calculated one from the Alexandria database"}, "ground_state": {"method": "r²SCAN", "program": "our DFT code", "energy_above_hull_meV_per_atom": 74, "magnetic_order": "none"}, "notes_on_the_results": {"notes": ["By Löwdin's projections, V's d orbitals hold 3.97 electrons, and dxy + dx²−y² − (dxz + dyz)/2 − dz² is +0.10, with z along the axis of Vzz. These counts move charge from anions to cations, so they compare only between sites with like neighbours, and to about 0.03 electron. A positive imbalance makes Vzz more positive, but uneven p orbitals, which aren't counted, often outweigh it.", "At Ni1, Ni2, Ni3, Ni4 and Ge, a coarser mesh of k-points may change the gradient by up to a quarter, or by 0.04 × 10²¹ V/m² where it is small.", "Where the asymmetry is near 1, Vzz's sign and axis say little."]}, "run_times": {"this_property": ["Our DFT code, r²SCAN single point with electric field gradients, 2 runs (11 atoms): 54 s (800 k-points) and 83 s (1,617 k-points) on 16 vCPUs (Intel Xeon).", "Our DFT code, r²SCAN single point (11 atoms, 800 k-points): 56 s on 16 vCPUs (Intel Xeon).", "Together these used 51 vCPU-minutes."]}}